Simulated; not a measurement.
{"material": "amorphous Ta₅₅Ga₂₇Pb₁₈ oxide", "family": "optical oxide films and glasses", "design": {"base": "Ta", "second": "Pb", "second_percent": 18, "third": "Ga", "third_percent": 27, "fourth": null, "fourth_percent": 0}, "nominal_atomic_percent": {"Ga": 9.12, "O": 66.22, "Pb": 6.08, "Ta": 18.58}, "method": "One cell of this glass, which learned potentials quenched from the melt and DFT then relaxed. One cell's values scatter about the glass's. Springs kept the hot anions from pairing. So fast a quench leaves more disorder than a real glass has, and the composition may really crystallise or unmix. VASP then calculated the cells in r²SCAN+rVV10 at one k-point, without spin. A cell counts as relaxed if no force is over 0.15 eV/Å. A learned potential proposes how the ions follow a strain or a field, and directions in which it slides are pinned. That can leave one cell's modulus a fifth too high. The moduli are Voigt's averages, an upper bound. Neighbours are counted within 1.32 times the cation's usual distance to its three nearest anions, and their means are over the cations. The mean bond length averages each kind of bond's median. The formation energy is from the elements' crystals and molecules, whose runs had their own cutoff and k-meshes, with no correction. The electrons' responses are plain r²SCAN's. The spectrum is of independent electrons on a finer mesh, with the empty bands raised by HSE06's shift. Tauc's line is fitted where α is 30,000 to 200,000 per cm, and no gap is given where it ends well below the cells' lowest transitions. The index is at 633 nm, from ε∞ in a finite field, with that spectrum's dispersion.", "check_against_measurements": {"summary": "Against measurements on dense films and bulk glasses of oxides and oxynitrides, this method's mean error, and its root-mean-square error in a change, were: density 1% low and 5% (45 cases); Young's modulus 18% low and 21% (29 cases); index 1% high and 3% (34 cases); dielectric constant κ 3% low and 37% (76 cases); Tauc gap 13% low and 23% (31 cases, and 1 with no value). Over amorphous materials of all sorts, they were 1% high and 2% for 50 bond lengths, and 1% high and 13% for 53 coordination numbers. No formation energy or thermal conductivity was compared.", "properties": {"density": {"bar": "met", "least_change_taken_as_resolved": "12%"}, "Young's modulus": {"bar": "missed, with an error in a change of 21% (23% among films), against a bar of 11% and 64% for predicting no change", "least_change_taken_as_resolved": "26%"}, "refractive index": {"bar": "missed, with an error in a change of 4.1% among films, against a bar of 3.5% and 19% for predicting no change", "least_change_taken_as_resolved": "7%"}, "dielectric constant κ": {"bar": "missed, with an error in a change of 37% (45% among films), against a bar of 15% and 90% for predicting no change", "least_change_taken_as_resolved": "57%"}, "Tauc gap": {"bar": "missed, with an error in a change of 23%, against a bar of 9% and 39% for predicting no change", "least_change_taken_as_resolved": "26%"}, "mean bond length": {"bar": "missed, with an error in a change of 2.7% among films, against a bar of 2% and 22% for predicting no change", "least_change_taken_as_resolved": "4%"}, "mean coordination number": {"bar": "missed, with an error in a change of 13% (15% among films), against a bar of 10% and 69% for predicting no change", "least_change_taken_as_resolved": "17%"}}}, "atoms_in_the_cell": {"Ga": 9, "O": 67, "Pb": 6, "Ta": 19}, "density_g_per_cm3": 7.126, "youngs_modulus_gpa": 63.238, "mean_coordination": 5.324, "mean_bond_length_angstrom": 2.033, "formation_energy_ev_per_atom": -2.584, "bulk_modulus_gpa": 55.835, "shear_modulus_gpa": 24.114, "failures": [], "structure_from_the_learned_potential": {"cubic_cell_side_angstrom": 11.597, "positions_angstrom": {"Ga": [[1.458, 9.316, 5.421], [4.789, 3.907, 10.825], [6.996, 10.548, 11.22], [4.329, 5.635, 1.972], [10.083, 5.626, 3.8], [10.725, 9.826, 3.457], [7.088, 9.075, 4.204], [11.544, 11.056, 7.583], [7.747, 7.084, 8.961]], "O": [[4.54, 2.491, 9.628], [9.377, 6.655, 5.119], [7.772, 9.359, 0.75], [1.417, 0.012, 1.105], [2.791, 9.466, 4.13], [8.934, 5.662, 2.414], [6.015, 4.654, 9.394], [8.172, 11.251, 9.96], [8.583, 5.476, 9.31], [4.045, 9.087, 7.719], [6.043, 0.214, 0.599], [10.497, 10.676, 9.252], [8.979, 0.501, 7.583], [1.306, 1.553, 10.524], [5.933, 4.887, 2.384], [8.566, 9.453, 5.196], [0.616, 3.298, 0.824], [10.583, 2.944, 9.63], [2.704, 4.754, 2.276], [7.413, 6.395, 0.528], [11.064, 1.53, 2.326], [5.995, 7.123, 8.487], [7.38, 0.363, 5.223], [0.359, 3.945, 7.448], [6.42, 10.401, 3.122], [11.427, 1.151, 8.348], [10.024, 9.886, 7.021], [8.117, 2.351, 9.34], [0.048, 6.355, 3.067], [6.484, 3.625, 0.055], [11.346, 8.834, 4.894], [7.541, 7.808, 3.006], [3.993, 5.414, 0.075], [8.9, 4.181, 0.005], [1.152, 6.185, 0.429], [11.091, 0.178, 5.872], [7.125, 3.254, 5.221], [1.638, 4.205, 10.054], [10.21, 8.629, 2.224], [7.14, 10.046, 7.657], [3.426, 2.921, 0.336], [4.563, 3.915, 7.333], [5.604, 9.886, 10.172], [10.2, 7.103, 0.411], [1.304, 8.867, 1.803], [10.263, 0.89, 11.252], [9.466, 1.8, 4.858], [0.684, 11.034, 3.607], [8.738, 7.92, 7.635], [2.366, 7.717, 5.903], [4.268, 1.589, 5.889], [7.306, 5.25, 6.876], [4.784, 0.3, 8.235], [4.1, 7.019, 3.183], [5.538, 8.789, 5.122], [1.357, 9.981, 7.158], [8.115, 3.007, 2.532], [1.142, 2.232, 4.609], [2.314, 2.041, 7.939], [8.37, 8.528, 9.957], [9.692, 11.263, 3.793], [3.962, 10.1, 1.577], [10.629, 4.225, 4.786], [3.456, 0.448, 2.985], [11.438, 7.227, 7.154], [5.873, 1.505, 3.176], [4.673, 6.318, 5.993]], "Pb": [[1.132, 4.479, 5.427], [3.701, 2.49, 3.974], [2.061, 7.97, 8.143], [10.69, 5.407, 10.46], [9.202, 3.734, 6.526], [3.529, 0.885, 10.864]], "Ta": [[0.236, 1.407, 0.531], [5.381, 10.134, 8.355], [0.829, 2.899, 8.914], [7.689, 3.966, 10.127], [7.55, 1.986, 4.088], [8.406, 7.749, 1.376], [0.151, 7.364, 1.544], [9.711, 1.104, 9.373], [8.805, 9.834, 8.682], [4.134, 2.09, 7.654], [7.594, 4.57, 1.567], [9.065, 11.313, 5.73], [2.14, 4.385, 0.508], [5.67, 5.519, 7.472], [2.319, 10.438, 2.425], [4.063, 7.724, 4.885], [10.06, 7.951, 6.239], [5.276, 11.472, 2.267], [11.298, 1.175, 4.154]]}}, "structure_relaxed_by_dft": {"cubic_cell_side_angstrom": 11.414, "positions_angstrom": {"Ga": [[1.35, 9.31, 5.167], [4.748, 3.746, 10.686], [6.775, 10.314, 10.853], [4.319, 5.682, 2.127], [9.99, 5.254, 3.735], [10.296, 9.659, 3.565], [6.983, 8.871, 4.176], [0.008, 11.024, 7.411], [7.564, 7.055, 8.784]], "O": [[4.663, 2.28, 9.429], [9.524, 6.037, 5.344], [7.448, 9.089, 0.618], [1.291, 11.274, 1.046], [2.976, 9.376, 4.138], [8.787, 5.537, 2.438], [5.891, 4.729, 9.386], [8.083, 11.13, 9.801], [8.487, 5.49, 9.143], [3.887, 8.897, 7.055], [5.807, 0.124, 0.43], [10.454, 10.653, 9.118], [8.899, 0.618, 7.513], [1.248, 1.585, 10.381], [5.836, 4.737, 2.508], [8.64, 9.232, 4.903], [0.761, 3.213, 0.988], [10.497, 3.128, 9.43], [2.652, 4.856, 2.36], [7.263, 6.129, 0.481], [10.963, 1.46, 2.403], [5.803, 7.265, 8.328], [7.061, 0.234, 5.167], [0.632, 4.083, 7.313], [6.308, 10.163, 3.07], [11.291, 1.316, 8.154], [9.939, 9.746, 6.904], [8.025, 2.478, 9.14], [0.071, 6.113, 3.071], [6.405, 3.477, 0.141], [11.087, 8.472, 4.844], [7.352, 7.591, 2.955], [4.007, 5.318, 0.214], [8.824, 4.004, 0.14], [1.037, 6.037, 0.355], [10.867, 0.311, 5.739], [6.69, 3.196, 5.339], [1.798, 4.211, 9.93], [9.974, 8.457, 2.206], [7.34, 10.104, 7.247], [3.423, 2.817, 0.337], [4.457, 3.831, 7.295], [5.665, 9.667, 9.505], [9.982, 6.962, 0.324], [1.353, 8.535, 1.69], [10.024, 1.052, 11.131], [8.986, 1.814, 5.097], [0.717, 10.418, 3.642], [8.388, 7.836, 7.323], [2.097, 7.575, 5.709], [4.141, 1.688, 5.629], [7.036, 5.348, 6.784], [4.883, 0.089, 7.658], [4.272, 7.017, 3.429], [5.687, 8.73, 5.469], [1.368, 9.921, 6.946], [8.017, 2.879, 2.725], [1.22, 2.112, 4.64], [2.372, 1.872, 7.892], [8.469, 8.368, 9.756], [9.498, 11.302, 3.792], [3.916, 9.732, 1.542], [10.581, 3.656, 4.425], [3.321, 0.382, 2.756], [11.089, 7.218, 7.508], [5.664, 1.44, 3.03], [4.3, 6.285, 6.184]], "Pb": [[1.327, 4.446, 5.224], [3.493, 2.453, 3.667], [1.987, 7.935, 7.944], [10.781, 5.785, 9.813], [8.761, 3.867, 6.546], [3.451, 0.777, 10.595]], "Ta": [[0.236, 1.393, 0.593], [5.465, 9.731, 7.653], [0.946, 2.95, 8.759], [7.667, 4.024, 10.105], [7.148, 1.917, 4.191], [8.206, 7.549, 1.303], [0.055, 7.18, 1.561], [9.626, 1.275, 9.24], [8.78, 9.783, 8.565], [4.169, 1.944, 7.445], [7.463, 4.354, 1.662], [8.816, 11.168, 5.736], [2.174, 4.4, 0.554], [5.417, 5.487, 7.509], [2.219, 10.165, 2.354], [3.976, 7.837, 5.079], [9.903, 7.705, 6.202], [5.134, 11.156, 2.141], [10.863, 1.637, 4.253]]}}, "run_times": ["melt and quench on the learned potential PET-MAD-S 1.6 (with VASP's single points, to correct its pressure), 6 runs (100 to 103 atoms): 8,843 to 15,192 s each on 4 vCPUs (AMD EPYC).", "r²SCAN+rVV10 relaxation in VASP, 6 runs (100 to 103 atoms): 902 to 3,559 s each on 16 vCPUs (AMD EPYC, Intel Xeon).", "r²SCAN response to a field in VASP, 4 runs (100 to 101 atoms): 1,763 to 3,384 s each on 16 vCPUs (AMD EPYC, Intel Xeon).", "r²SCAN response to a field in VASP (again, by damped steps, as the Born charges had missed their sum rule), 3 runs (100 to 101 atoms): 2,104 to 4,771 s each on 16 vCPUs (AMD EPYC, Intel Xeon).", "r²SCAN+rVV10 force constants in VASP, 4 runs (100 to 101 atoms): 907 to 1,405 s each on 16 vCPUs (AMD EPYC, Intel Xeon).", "r²SCAN+rVV10 elastic constants in VASP, 6 runs (100 to 103 atoms): 1,629 to 2,357 s each on 16 vCPUs (AMD EPYC, Intel Xeon).", "HSE06 levels in VASP, 4 runs (100 to 101 atoms): 364 to 444 s each on 16 vCPUs (AMD EPYC, Intel Xeon).", "r²SCAN optical spectrum in VASP, 4 runs (100 to 101 atoms): 702 to 1,123 s each on 16 vCPUs (AMD EPYC, Intel Xeon)."]}